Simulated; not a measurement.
{"material": "amorphous Hf₀.₇Ge₀.₃O₂ on GaN", "family": "amorphous insulators on GaN and silicon carbide", "design": {"channel": "GaN", "host": "Hf", "guest": "Ge", "share": 0.3, "nitrogen": 0}, "what": "band alignment of amorphous Hf₀.₇Ge₀.₃O₂ on GaN(0001)", "method": "The line-up is the mean of 10 stacks in r²SCAN, and the insulator's edges are the median of 6 vibrating cells in dielectric-dependent PBE0. All were quenched with the learned potential PET-MAD. The channel's edges are HSE06's, with spin–orbit coupling. The code is our DFT code, but for the channel's lattice and spin–orbit shift and the permittivity, which are VASP's. The interfaces are abrupt, with no interlayer. A stack has a gap if r²SCAN gives it over 0.3 eV at its one k-point. The others are averaged in, and the barriers are unsound if they are the majority. The optical permittivity is from r²SCAN in VASP.", "check_against_measurements": {"summary": "Barriers for holes were compared with 18 photoemission values from three groups, mostly of simple oxides on GaN. A change of insulator within one group's values was 0.63 eV off, against 1.03 eV for predicting no change, but among the metal oxides alone it was hardly better than predicting no change. Barriers for electrons failed the same check (1.6 eV off, no better than no change), and oxynitrides, the interface's own dipole and the other properties are unchecked.", "properties": {"barrier for holes": {"bar": "missed, with an error in a change of 0.63 eV, where 0.5 was allowed and predicting no change gives 1.03", "least_change_taken_as_resolved": "0.65 eV"}}, "failed": {"barrier for electrons": "an error in a change of 1.63 eV, against a bar of 0.50 and 1.60 for predicting no change"}}, "known_limit": "Against 12 measured cases on GaN and SiC, ten of this method's conduction edges were within about 0.8 eV, as often high as low. MgO's was about 3 eV too low, and that of an oxide of Al and Ti 1.5 eV too high. So a change in the barrier for electrons between insulators was no better than predicting none.", "caveats": ["By our own rule, a cell is partly crystallised if its cations' strongest Bragg peak is over half a perfect crystal's. Glassy ones have 0.15 to 0.4 of it, and some lie between.", "The hybrid's gaps of these glasses can miss those of real films by about 2 eV either way. Silica's is 9.9 eV against a measured 8.9 (Afanas'ev and Stesmans, 2000), and MgO's barriers on GaN are 2.3 eV for holes and 0.1 for electrons, against a measured 1.2 and 2.8 (Supardan and colleagues, 2019)."], "against_photoemission": "This very pair wasn't compared. In the check's HfO₂ on GaN, the barrier for holes is 0.31 eV above the median of 2 series of measurements (whose values span 1.3 eV). This design may miss by another amount.", "percent_of_stacks_with_a_gap": 100.0, "channel_gap_ev": 3.154, "values": {"electron_barrier_ev": 1.861, "hole_barrier_ev": 1.042, "insulator_gap_ev": 6.057, "density_g_cm3": 7.316, "optical_permittivity": 3.675}, "standard_errors_of_sampling": {"electron_barrier_ev": 0.126, "hole_barrier_ev": 0.074, "insulator_gap_ev": 0.113, "density_g_cm3": 0.09, "optical_permittivity": 0.043}, "partly_crystallised_but_counted_with_the_rest": {"stacks": "0 of 10", "cells_of_the_glass": "0 of 6"}, "definitions": "The barrier for holes is the channel's valence edge less the insulator's, and that for electrons is the insulator's conduction edge less the channel's. By our own rule, the glass's valence edge passes over one filled level for every 20 anions, which in oxides usually puts it 0.2 to 0.7 eV under the highest, and with nitrogen can put it further. Its conduction edge passes over up to as many empty levels that are spread over fewer than ten atoms.", "run_times": ["r²SCAN and HSE06 on the channel's crystal in our DFT code (4 atoms): 11 s on 16 vCPUs (Intel Xeon).", "melt, quench and vibrations of the glass with PET-MAD, 6 runs (102 atoms): 838 to 933 s each on 4 vCPUs (Intel Xeon).", "r²SCAN relaxation of the glass in our DFT code, 6 runs (102 atoms): 213 to 309 s each on 16 vCPUs (AMD EPYC).", "levels of the glass in our DFT code, once with HSE06 and twice with dielectric-dependent PBE0, 6 runs (102 atoms): 456 to 827 s each on 16 vCPUs (AMD EPYC, Intel Xeon).", "melt and quench of the insulator on the channel with PET-MAD, 10 runs (288 atoms): 649 to 4,787 s each on 16 vCPUs (AMD EPYC, Intel Xeon).", "r²SCAN relaxation of the stack in our DFT code, 10 runs (378 atoms): 371 to 829 s each on 16 vCPUs (AMD EPYC, Intel Xeon)."]}